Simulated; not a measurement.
{"formula": "BaCu2SiSe3S", "space_group": "P1", "property": "phonon spectrum", "method": {"name": "harmonic phonons by finite displacements in r²SCAN+rVV10", "program": "The DFT code for the forces and phonopy 4.13 for the interpolation, with our own scripts for the force constants and sums", "known_error": "In our tests of r²SCAN on insulators without moments, the highest optical frequency at Γ, without any longitudinal shift, was typically 1.3% from the measured one (91 crystals) and the entropy at 298 K 1.2% (62), with nine in ten within about 6 and 4%, but one soft polar mode was 30% too low."}, "notes": ["The force constants are from frozen waves at 8 distinct wavevectors, on a superlattice that is at least 12 Å across.", "The LO–TO splitting is from Born charges and ε∞ found by perturbation theory with r²SCAN.", "The optical frequencies at Γ are without the shift of the longitudinal modes.", "The sums over the modes are given whether or not the crystal survives to each temperature, and leave out anharmonicity and thermal expansion.", "An instability between the calculated wavevectors could be missed, as could a weak one to a uniform strain.", "The Debye temperature is that of a Debye spectrum with the same mean frequency, and can lie far from the usual one, which rests on the sound waves.", "The dispersion's lines are in the reciprocal axes of the conventional cell, and run from Γ up to the wave that doubles the primitive cell. A point with * is interpolated, which is least sure for the lowest branches, and can make a real mode imaginary. At ζ = 0 the longitudinal modes have their shift for that direction.", "Wavevectors q are in the reciprocal axes of the conventional cell.", "The remaining notes are on the crystal's structure and ground state.", "r²SCAN+rVV10 puts Cu's and Ag's filled d levels too high, so such a compound's gap is typically 0.6 to 1.1 eV too narrow, and can close."], "caution": "Some of these results are doubtful; see the notes after them.", "values": {"has_imaginary_modes": null, "highest_frequency_cm-1": 518, "optical_frequencies_at_gamma_cm-1": [20, 35, 61, 67, 71, 95, 111, 121, 121, 129, 150, 167, 182, 196, 206, 242, 263, 288, 393, 404, 501], "highest_longitudinal_frequency_at_gamma_cm-1": 518, "frequencies_at_zone_boundary_cm-1": {"q = (1/2, 1/2, 1/2)": [12, 38, 47, 50, 61, 70, 77, 81, 100, 103, 113, 120, 132, 140, 158, 177, 202, 214, 247, 258, 288, 400, 416, 510], "q = (1/2, 1/2, 0)": [20, 38, 51, 59, 67, 71, 79, 86, 90, 99, 109, 124, 128, 138, 161, 179, 202, 215, 248, 258, 287, 400, 423, 506], "q = (0, 0, 1/2)": [21, 29, 44, 52, 60, 64, 73, 79, 100, 107, 113, 115, 126, 156, 166, 182, 196, 206, 244, 263, 288, 395, 410, 512], "q = (1/2, 0, 0)": [28, 32, 51, 52, 57, 68, 76, 83, 100, 106, 114, 118, 130, 141, 157, 181, 201, 208, 248, 259, 288, 402, 418, 509], "q = (1/2, 0, 1/2)": [28, 39, 56, 59, 61, 68, 82, 84, 94, 103, 110, 115, 127, 141, 158, 182, 201, 209, 248, 258, 290, 401, 414, 514], "q = (0, 1/2, 0)": [31, 41, 50, 55, 60, 66, 74, 82, 100, 103, 113, 126, 136, 150, 168, 174, 190, 207, 241, 266, 293, 411, 414, 504], "q = (0, 1/2, 1/2)": [33, 50, 58, 59, 64, 68, 84, 90, 93, 102, 106, 122, 139, 148, 167, 173, 188, 205, 242, 266, 292, 411, 419, 511]}, "dispersion_cm-1": {"(ζ, 0, 0)": {"ζ = 0": [0, 0, 0, 20, 35, 62, 68, 72, 96, 112, 121, 125, 132, 152, 167, 183, 196, 206, 242, 263, 292, 397, 419, 503], "ζ = 1/8*": [14, 18, 23, 36, 37, 59, 71, 73, 95, 111, 117, 125, 131, 152, 165, 182, 196, 207, 244, 262, 292, 398, 419, 504], "ζ = 1/4*": [24, 27, 36, 42, 56, 63, 74, 82, 92, 103, 115, 123, 130, 149, 162, 182, 198, 207, 246, 261, 291, 400, 418, 506], "ζ = 3/8*": [27, 31, 46, 49, 56, 68, 80, 84, 97, 100, 114, 120, 130, 143, 159, 182, 200, 208, 248, 259, 289, 401, 418, 508], "ζ = 1/2": [28, 32, 51, 52, 57, 68, 76, 83, 100, 106, 114, 118, 130, 141, 157, 181, 201, 208, 248, 259, 288, 402, 418, 509]}, "(0, ζ, 0)": {"ζ = 0": [0, 0, 0, 21, 35, 62, 67, 71, 95, 111, 121, 129, 135, 151, 167, 182, 198, 209, 244, 264, 290, 403, 414, 501], "ζ = 1/8*": [11, 14, 27, 30, 40, 61, 67, 72, 93, 110, 121, 128, 136, 151, 168, 181, 197, 209, 243, 264, 291, 404, 414, 502], "ζ = 1/4*": [22, 27, 38, 44, 56, 61, 69, 75, 88, 106, 120, 127, 137, 151, 169, 179, 194, 208, 242, 265, 292, 407, 414, 503], "ζ = 3/8*": [29, 37, 48, 51, 59, 66, 73, 82, 92, 103, 116, 126, 136, 150, 169, 175, 191, 207, 241, 266, 293, 410, 414, 503], "ζ = 1/2": [31, 41, 50, 55, 60, 66, 74, 82, 100, 103, 113, 126, 136, 150, 168, 174, 190, 207, 241, 266, 293, 411, 414, 504]}, "(0, 0, ζ)": {"ζ = 0": [0, 0, 0, 26, 36, 62, 67, 71, 101, 111, 121, 125, 138, 152, 167, 184, 196, 207, 242, 263, 289, 393, 407, 511], "ζ = 1/8*": [10, 14, 22, 29, 38, 62, 67, 72, 100, 110, 119, 125, 136, 152, 167, 183, 196, 207, 243, 263, 289, 394, 408, 512], "ζ = 1/4*": [17, 22, 31, 44, 47, 61, 68, 75, 99, 108, 116, 124, 132, 154, 167, 183, 196, 206, 243, 263, 288, 394, 409, 512], "ζ = 3/8*": [20, 27, 39, 51, 57, 63, 71, 78, 99, 105, 114, 121, 127, 155, 166, 182, 196, 206, 244, 263, 288, 394, 410, 512], "ζ = 1/2": [21, 29, 44, 52, 60, 64, 73, 79, 100, 107, 113, 115, 126, 156, 166, 182, 196, 206, 244, 263, 288, 395, 410, 512]}}, "density_of_states": {"bin_width_cm-1": 40, "percent_of_modes": [7, 23, 18, 12, 9, 6, 8, 4, 0, 1, 7, 0, 4]}, "mean_frequency_cm-1": 168, "mean_frequency_by_element_cm-1": {"Ba": 83, "Cu": 104, "Si": 363, "Se": 149, "S": 241}, "debye_temperature_of_the_mean_frequency_K": 322, "widest_gap_cm-1": 100, "branch_groups": [{"branches": 18, "range_cm-1": [0, 215], "kinetic_energy_percent": {"Se": 43, "Cu": 28, "Ba": 17}}, {"branches": 1, "range_cm-1": [241, 248], "kinetic_energy_percent": {"Cu": 44, "Se": 40, "S": 12}}, {"branches": 1, "range_cm-1": [258, 266], "kinetic_energy_percent": {"Se": 49, "S": 26, "Cu": 18}}, {"branches": 1, "range_cm-1": [287, 293], "kinetic_energy_percent": {"S": 60, "Cu": 29}}, {"branches": 2, "range_cm-1": [393, 423], "kinetic_energy_percent": {"Si": 82, "Se": 17}}, {"branches": 1, "range_cm-1": [501, 518], "kinetic_energy_percent": {"Si": 61, "S": 38}}], "zero_point_energy_meV_per_atom": 31.2, "vibrational_free_energy_meV_per_atom": {"50 K": 30, "100 K": 24, "200 K": 0, "298 K": -35, "600 K": -184, "1000 K": -441}, "vibrational_entropy_J_per_K_mol_atoms": {"50 K": 7.1, "100 K": 16.2, "200 K": 29.4, "298 K": 38.4, "600 K": 55.1, "1000 K": 67.6}, "isochoric_heat_capacity_J_per_K_mol_atoms": {"50 K": 10.0, "100 K": 16.4, "200 K": 21.4, "298 K": 23.1, "600 K": 24.4, "1000 K": 24.8}, "isochoric_specific_heat_at_298_K_J_per_g_K": 0.329, "mean_on_site_force_constant_N_per_m": {"Ba": 66, "Cu": 64, "Si": 250, "Se": 135, "S": 138}, "rms_displacement_along_one_axis_at_298_K_Å": null, "rms_displacement_along_one_axis_at_0_K_Å": null, "rms_displacement_by_axis_at_298_K_Å": null}, "structure": {"cell": {"a": 6.351, "b": 6.191, "c": 6.464, "alpha": 78.85, "beta": 61.42, "gamma": 59.36}, "sites": [["Ba", "1a", 0, 0, 0], ["Cu", "1a", 0.4793, 0.2939, 0.5899], ["Cu", "1a", 0.3563, 0.7607, 0.3966], ["Si", "1a", -0.0136, 0.5081, 0.516], ["Se", "1a", 0.3698, 0.4806, 0.1876], ["Se", "1a", 0.5993, 0.852, 0.513], ["Se", "1a", 0.9336, 0.1719, 0.5038], ["S", "1a", 0.0267, 0.5196, 0.8213]], "relaxed_in": "r²SCAN+rVV10", "starting_structure": "a calculated one from the Open Quantum Materials Database"}, "ground_state": {"method": "r²SCAN+rVV10", "program": "dft", "energy_above_hull_meV_per_atom": 51, "magnetic_order": "none"}, "notes_on_the_results": {"notes": ["The zone's boundary is listed only where a wave doubles the cell. The softest mode there has 65% of its kinetic energy on Cu, 20% on Se and 14% on Ba. Cu moves furthest.", "A mode at Γ or on the zone's boundary is too soft, beside the calculation's noise, to be sure of its frequency or that it's real, so the displacements are unsettled and may be far off, and the sums at 50 to 200 K are less sure than the rest.", "The remaining notes are on the crystal's structure and ground state.", "The crystal's relaxation moved far from the starting structure."]}, "run_times": {"this_property": ["r²SCAN+rVV10 single point, 226 runs: from 6 s (8 atoms, 192 k-points) to 78 s (16 atoms, 96 k-points) on 16 vCPUs, summing to 83 min.", "r²SCAN DFPT permittivity and Born charges with their ground state (8 atoms, 5×5×5 k-mesh, further k-points of its own for the field's response): 53 s on 16 vCPUs (AMD EPYC).", "phonopy, phonon spectrum and thermal properties from given force constants (8 atoms): 3 s on 4 vCPUs (Intel Xeon).", "phonopy, phonon density of states from given force constants (8 atoms): 3 s on 4 vCPUs (Intel Xeon).", "phonopy, phonon dispersion from given force constants (8 atoms): 2 s on 4 vCPUs (Intel Xeon).", "Together these used 22 vCPU-hours."]}}